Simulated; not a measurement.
{"formula": "SrAg2Si2", "space_group": "I4/mmm", "property": "optical response and colour of a metal", "method": {"name": "r²SCAN", "program": "dft", "known_error": "In our tests on 21 metals, its reflectance near 633 nm missed the measured one by 4 percentage points in the median, but by 19 to 28 in copper, TiN and AuAl₂, and in an earlier test by 38 in VN."}, "notes": ["The spectrum is that of independent particles, without local fields or spin–orbit coupling. The free electrons' damping isn't calculated, but taken as 0.1 eV. The transitions between bands are smeared by 0.1 eV, and their lifetimes, which would smooth peaks and dips, are left out.", "A reflectance is a flat surface's at normal incidence, and the colour is that of its mirror reflection in daylight. They and ε are means over polarisations. The film is free-standing and has that mean ε, and the sunlight is AM1.5G. The sphere is far smaller than the wavelength, and a value for a range is a mean over photon energy. The dip is the lowest clear local minimum from 390 to 750 nm, and its place is only rough.", "r²SCAN puts the filled d bands of Ag too high, so any transitions from them begin too low, in a true metal by some tenths of an eV.", "The lowest plasmon is taken as the first energy at which ε₁ rises through zero with an ε₂ under 2, or under 5 if that zero is sharp. The strongest peak of energy loss can lie far higher. Over 8 eV ε₁ often grazes zero, so the plasmon can be many eV wide, and another zero could have counted. Its energy hasn't been tested against measurement."], "structure": {"cell": {"a": 4.386, "c": 10.506}, "sites": [["Sr", "2a", 0, 0, 0], ["Ag", "4d", 0, 0.5, 0.25], ["Si", "4e", 0, 0, 0.3891]], "relaxed_in": "r²SCAN", "starting_structure": "a measured one from the Crystallography Open Database"}, "values": {"unscreened_plasma_energy_of_free_electrons_eV": 5.35, "least_unscreened_plasma_energy_over_polarisations_eV": 5.0, "polarisation_of_plasmon_and_onset": "along c", "lowest_plasmon_eV": 14.23, "interband_onset_eV": null, "reflectance_percent": {"450 nm": 40, "550 nm": 38, "633 nm": 34, "650 nm": 36}, "permittivity_at_633_nm": {"ε1": 1.3, "ε2": 6.8}, "dip_in_reflectance": {"wavelength_nm": 610, "reflectance_percent": 32}, "interband_ε2": {"0.5 eV": 15, "0.75 eV": 14, "1 eV": 16, "1.25 eV": 11, "1.5 eV": 9.1, "2 eV": 6.5, "3 eV": 11, "5 eV": 6.9}, "colour_CIELAB": {"L*": 67, "a*": -5, "b*": -4, "C*": 6}, "sunlight_absorbed_by_an_opaque_piece_percent": 48, "daylight_through_a_10_nm_film_percent": 43, "width_of_hyperbolic_range_eV": 0.0, "absorption_of_a_small_sphere_in_water_um2_per_um3": {"400 to 700 nm": 18, "700 to 1350 nm": 12}, "mean_interband_ε2_from_800_to_2500_nm": 13}, "ground_state": {"method": "r²SCAN", "program": "dft", "energy_above_hull_meV_per_atom": 9, "magnetic_order": "none"}, "notes_on_the_results": {"notes": ["The free electrons' plasma energy is 5.35 eV (5.0 across c and 6.0 along c). The plasmon is given for light polarised along c, where the crystal conducts best. That polarisation's ε₁ first rises through zero at 2.11 eV, but with an ε₂ of 10 that is too damped to count as a plasmon. The lowest zero that is sharp, or has little loss, is the plasmon at 14.23 eV.", "Up to 8 eV, the mean ε₂ of the transitions between bands has local peaks of 17 at 0.9 eV, 11 at 3.2 eV and 12 at 4.4 eV. For light polarised along c, the ε₂ of the transitions between bands is already over 1 at 0.3 eV, the lowest energy that is looked at, so no onset is given. A clear window, in which it stays under 1 just above the plasmon, is looked for only where the plasmon lies under 5 eV.", "At 633 nm, by axis, ε is 3.4 + 5.9i across c and −2.8 + 8.6i along c. Depending on the polarisation, it reflects 27% across c and 48% along c, a contrast of 21 points.", "Between 0.5 and 5 eV, a small sphere of it in water absorbs with its most prominent peak at 1.86 eV, where its cross-section for each volume is 19 μm² per μm³ and ε is −5.3 + 9.0i for the polarisation that absorbs most. By 5 eV that cross-section has risen further, to 77. The sphere's plasmon needs ε₁ near −3.5 and a small ε₂.", "From 2.26 eV to 3.58 eV, ε₁ is negative for one polarisation and positive for another, and that is the widest of several such stretches. But to count as hyperbolic it has to be larger in size than ε₂ in both, and no such range is 0.05 eV wide. Within that stretch it comes nearest at 2.76 eV, where ε is 5.4 + 10i across c and −2.2 + 10i along c."]}, "run_times": {"this_property": ["r²SCAN single point with independent-particle optics (5 atoms, 576 k-points, 35 empty bands): 2.0 min on 4 vCPUs (AMD EPYC)."]}}